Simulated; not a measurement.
{"material": "MoIr on diamond(110)", "family": "contacts to diamond", "design": {"semiconductor": "diamond", "face": "(110)", "contact": "MoIr", "termination": null}, "name": "MoIr on diamond(110)", "semiconductor": "diamond", "semiconductor_face": "(110)", "contact": "MoIr", "contact_structure": "relaxed from COD 1523679", "contact_space_group": "Pmma", "spin": "none, so any magnetic order is left out", "terminating_element": null, "segregated_element": null, "method": "Periodic cells of alternating semiconductor and contact, each with two interfaces and its own orientation of the contact, which takes the strain. The learned potential PET-MAD chose each cell's endings and arrangement. Our DFT code then relaxed all but the semiconductor's middle in r²SCAN (PAW, 480 eV). A barrier joins r²SCAN's Fermi level to the bulk's HSE06 band edges through the electrostatic potential in that middle, with spin–orbit coupling in the valence edge. It and the interface energy are means of the cell's two interfaces. The interface energy is against the bulk semiconductor and the strained contact, whose strain energy is the learned potential's, at the chemical potentials given, which are in the middle of any range that is left free, and against the pure element for any added atoms. That with no reservoir has each cell at the potentials that favour it least, of those that the two crystals allow. A relaxation has settled once its forces are under 0.12 eV/Å and the next step promises under 0.03 eV, or once they are under 0.35 eV/Å and two steps have gained under 0.03 eV.", "check_against_measurements": {"summary": "This method failed its comparison with measurements on such contacts. Against published hole barriers of 38 contacts on bare or terminated diamond, it was 0.62 eV off (root mean square), and 0.31 eV too high on average. The difference between two contacts or terminations was 0.66 eV off, which ties with the 0.67 eV of predicting none. Compounds and interface energies are unchecked. That comparison came before terminated faces were made to keep their order, and a rerun of most of those cases was no better. The calculated gap is 5.30 eV, against a measured 5.47 (as quoted by Baumann and Nemanich, Journal of Applied Physics 83, 2072, 1998). So these values are this method's, and aren't known to be a real contact's.", "properties": {}}, "notes": ["every interface is clean and at 0 K; the search lets the outer 3 to 4 Å of each crystal mix, which for a reactive metal can take up most or all of the contact, as that may be only 11 Å thick", "the search is short and can miss the lowest arrangement, and the barriers have no image lowering or band bending", "the k-mesh is shifted to leave out the zone's centre, so states at a band's very edge aren't sampled; a negative barrier means that the Fermi level lies in the band, and its size is rough", "VASP supplied the band edges' small steps from the k-mesh to the true extrema, and the spin–orbit shift"], "caution": "Some of these results are doubtful; see the notes after them.", "electron_barrier_eV": 4.22, "hole_barrier_eV": 1.08, "hse06_band_gap_eV": 5.3, "interface_energy_J_per_m2": 4.28, "interface_energy_with_no_reservoir_J_per_m2": 4.38, "values_are": "means over the cells", "cells_without_a_result": 0, "barrier_standard_error_eV": 0.08, "barrier_standard_error_is": "from the 0.14 eV by which such a contact's cells usually scatter", "chemical_potentials_against_the_elements_eV": {"C": 0.0, "Mo": -0.34, "Ir": -0.34}, "cells": [{"contact_face": "(111)", "contact_strains_percent": [0.2, -4.0], "area_angstrom2": 53.8, "formula": "C144Ir24Mo24", "electron_barrier_eV": 4.08, "hole_barrier_eV": 1.22, "interface_energy_J_per_m2": 4.15, "k_mesh": [6, 4, 1], "largest_force_eV_per_angstrom": 0.187, "relaxation_settled": false, "thickest_mixed_layer_angstrom": 0.0, "contact_atoms": 48, "contact_atoms_over_3.6_angstrom_from_the_semiconductors": 32, "structure_from_the_learned_potential": {"lattice_angstrom": [[-5.035, 0.0, 0.0], [-2.518, -10.682, 0.0], [0.079, -2.42, 28.34]], "species": ["Ir", "Ir", "Mo", "Mo", "Ir", "Ir", "Mo", "Mo", "Ir", "Mo", "Ir", "Mo", "Ir", "Mo", "Ir", "Mo", "C", "C", "C", "C", "C", "C", "C", "C", "C", "C", "C", "C", "C", "C", "C", "C", "C", "C", "C", "C", "C", "C", "C", "C", "C", "C", "C", "C", "C", "C", "C", "C", "C", "C", "C", "C", "C", "C", "C", "C", "C", "C", "C", "C", "C", "C", "C", "C", "C", "C", "C", "C", "C", "C", "C", "C", "C", "C", "C", "C", "C", "C", "C", "C", "C", "C", "C", "C", "C", "C", "C", "C", "C", "C", "C", "C", "C", "C", "C", "C", "C", "C", "C", "C", "C", "C", "C", "C", "C", "C", "C", "C", "C", "C", "C", "C", "C", "C", "C", "C", "C", "C", "C", "C", "C", "C", "C", "C", "C", "C", "C", "C", "C", "C", "C", "C", "C", "C", "C", "C", "C", "C", "C", "C", "C", "C", "C", "C", "C", "C", "C", "C", "C", "C", "C", "C", "C", "C", "C", "C", "C", "C", "C", "C", "Mo", "Ir", "Mo", "Ir", "Mo", "Ir", "Mo", "Ir", "Mo", "Mo", "Ir", "Ir", "Mo", "Mo", "Ir", "Ir", "Mo", "Mo", "Ir", "Ir", "Ir", "Ir", "Mo", "Mo", "Mo", "Mo", "Ir", "Ir", "Ir", "Ir", "Mo", "Mo"], "cartesian_positions_angstrom": [[-2.713, -7.756, -11.158], [-3.974, -2.416, -11.064], [-7.13, -10.439, -11.116], [-3.364, -5.109, -11.063], [-4.594, -9.737, -10.807], [-5.887, -4.39, -10.753], [-5.26, -7.04, -10.808], [-1.466, -1.725, -10.722], [-6.364, -8.874, -9.058], [-3.19, -0.808, -8.972], [-2.649, -3.554, -8.91], [-2.034, -6.184, -8.919], [-4.545, -5.452, -8.725], [-3.867, -8.076, -8.737], [-0.656, -0.058, -8.695], [-5.171, -2.691, -8.556], [-6.292, -8.823, -6.928], [-2.511, -4.451, -6.925], [-3.811, -1.769, -6.904], [-2.523, -0.968, -6.905], [-1.26, -5.306, -6.907], [-2.542, -8.017, -6.886], [-5.054, -4.428, -6.863], [-5.081, -0.934, -6.879], [-5.007, -8.057, -6.851], [-3.784, -5.255, -6.832], [-1.261, -1.811, -6.841], [-3.771, -8.892, -6.815], [-6.304, -9.81, -5.716], [-5.046, -10.692, -5.698], [-6.293, -6.231, -5.688], [-5.029, -7.095, -5.679], [-3.778, -6.226, -5.667], [-3.775, -2.684, -5.667], [-2.523, -7.09, -5.676], [-2.511, -3.547, -5.666], [-3.78, -9.832, -5.661], [-2.524, -10.676, -5.665], [-5.044, -3.534, -5.635], [-1.267, -2.684, -5.63], [-6.292, -8.902, -4.426], [-2.517, -8.01, -4.42], [-2.521, -0.89, -4.411], [-5.032, -8.009, -4.42], [-6.296, -5.344, -4.412], [-2.519, -4.454, -4.412], [-3.776, -8.908, -4.409], [-3.776, -1.774, -4.406], [-5.036, -4.46, -4.397], [-3.776, -5.338, -4.402], [-5.034, -0.891, -4.402], [-1.261, -1.779, -4.396], [0.0, 0.0, -3.147], [-1.259, -2.67, -3.147], [-2.518, -7.121, -3.147], [-3.777, -9.792, -3.147], [-2.518, 0.0, -3.147], [-3.777, -2.67, -3.147], [-5.036, -7.121, -3.147], [-6.294, -9.792, -3.147], [-5.036, -3.561, -3.147], [-6.294, -6.231, -3.147], [-2.518, -3.561, -3.147], [-3.777, -6.231, -3.147], [-6.294, -8.902, -1.888], [-5.036, -0.89, -1.888], [-1.259, -5.341, -1.888], [-2.518, -8.011, -1.888], [-3.777, -8.902, -1.888], [-2.518, -0.89, -1.888], [-3.777, -5.341, -1.888], [-5.036, -8.011, -1.888], [-3.777, -1.78, -1.888], [-5.036, -4.451, -1.888], [-1.259, -1.78, -1.888], [-2.518, -4.451, -1.888], [-5.036, -7.121, -0.629], [-6.294, -9.792, -0.629], [-5.036, -3.561, -0.629], [-6.294, -6.231, -0.629], [-2.518, -7.121, -0.629], [-3.777, -9.792, -0.629], [-2.518, -3.561, -0.629], [-3.777, -6.231, -0.629], [-2.518, 0.0, -0.629], [-3.777, -2.67, -0.629], [0.0, 0.0, -0.629], [-1.259, -2.67, -0.629], [-3.777, -5.341, 0.629], [-5.036, -8.011, 0.629], [-3.777, -1.78, 0.629], [-5.036, -4.451, 0.629], [-6.294, -5.341, 0.629], [-2.518, -8.011, 0.629], [-1.259, -1.78, 0.629], [-2.518, -4.451, 0.629], [-3.777, -8.902, 0.629], [-2.518, -0.89, 0.629], [-6.294, -8.902, 0.629], [-5.036, -0.89, 0.629], [-2.518, -3.561, 1.888], [-3.777, -6.231, 1.888], [-2.518, 0.0, 1.888], [-3.777, -2.67, 1.888], [-5.036, -3.561, 1.888], [-6.294, -6.231, 1.888], [0.0, 0.0, 1.888], [-1.259, -2.67, 1.888], [-2.518, -7.121, 1.888], [-3.777, -9.792, 1.888], [-5.036, -7.121, 1.888], [-6.294, -9.792, 1.888], [-1.259, -1.78, 3.147], [-2.518, -4.451, 3.147], [-3.777, -8.902, 3.147], [-2.518, -0.89, 3.147], [-3.777, -1.78, 3.147], [-5.036, -4.451, 3.147], [-6.294, -8.902, 3.147], [-5.036, -0.89, 3.147], [-1.259, -5.341, 3.147], [-2.518, -8.011, 3.147], [-3.777, -5.341, 3.147], [-5.036, -8.011, 3.147], [-6.3, -9.792, 4.396], [-3.772, -6.231, 4.4], [-2.516, -7.117, 4.398], [-2.525, -10.683, 4.408], [-5.029, -7.115, 4.407], [-3.776, -2.664, 4.405], [-2.518, -3.561, 4.41], [-6.29, -6.228, 4.408], [-5.036, -3.562, 4.418], [-3.777, -9.787, 4.415], [-5.04, -10.677, 4.417], [-1.261, -2.67, 4.427], [-6.286, -8.881, 5.628], [-2.505, -8.024, 5.648], [-5.038, -0.893, 5.671], [-3.782, -1.74, 5.662], [-5.037, -8.021, 5.666], [-5.037, -4.476, 5.68], [-3.784, -5.347, 5.668], [-1.267, -5.339, 5.679], [-3.774, -8.879, 5.67], [-2.532, -4.476, 5.675], [-2.515, -0.876, 5.701], [-1.256, -1.762, 5.718], [-3.789, -2.682, 6.813], [-6.296, -9.764, 6.837], [-3.782, -6.311, 6.842], [-2.554, -3.513, 6.852], [-7.515, -10.627, 6.874], [-2.503, -7.122, 6.876], [-5.018, -3.556, 6.894], [-6.292, -6.252, 6.908], [-5.033, -10.599, 6.905], [-3.748, -9.802, 6.898], [-5.05, -7.114, 6.922], [-1.266, -2.747, 6.932], [-2.4, -8.85, 8.548], [-4.401, -0.8, 8.703], [-3.702, -3.472, 8.742], [-3.048, -6.09, 8.747], [-5.56, -5.353, 8.909], [-4.932, -7.993, 8.919], [-1.86, -0.053, 8.974], [-1.203, -2.671, 9.063], [-6.116, -9.817, 10.726], [-2.313, -4.496, 10.814], [-1.694, -7.152, 10.758], [-2.981, -1.803, 10.814], [-4.222, -6.422, 11.069], [-0.446, -1.095, 11.115], [-3.607, -9.123, 11.066], [-4.863, -3.78, 11.164], [-2.239, -0.137, 12.926], [-6.016, -5.503, 12.964], [-5.37, -8.144, 12.93], [-1.607, -2.806, 12.976], [-7.267, -10.124, 13.237], [-3.49, -4.803, 13.274], [-2.854, -7.446, 13.249], [-4.125, -2.115, 13.282], [-0.856, -1.156, 15.054], [-4.646, -6.508, 15.09], [-4.01, -9.154, 15.074], [-5.268, -3.831, 15.11], [-3.374, -0.47, 15.371], [-2.13, -5.813, 15.418], [-6.519, -8.451, 15.38], [-2.742, -3.134, 15.413]]}, "structure_relaxed_in_r2scan": {"lattice_angstrom": [[-5.035, 0.0, 0.0], [-2.518, -10.682, 0.0], [0.712, -2.481, 28.274]], "species": ["Ir", "Ir", "Mo", "Mo", "Ir", "Ir", "Mo", "Mo", "Ir", "Mo", "Ir", "Mo", "Ir", "Mo", "Ir", "Mo", "C", "C", "C", "C", "C", "C", "C", "C", "C", "C", "C", "C", "C", "C", "C", "C", "C", "C", "C", "C", "C", "C", "C", "C", "C", "C", "C", "C", "C", "C", "C", "C", "C", "C", "C", "C", "C", "C", "C", "C", "C", "C", "C", "C", "C", "C", "C", "C", "C", "C", "C", "C", "C", "C", "C", "C", "C", "C", "C", "C", "C", "C", "C", "C", "C", "C", "C", "C", "C", "C", "C", "C", "C", "C", "C", "C", "C", "C", "C", "C", "C", "C", "C", "C", "C", "C", "C", "C", "C", "C", "C", "C", "C", "C", "C", "C", "C", "C", "C", "C", "C", "C", "C", "C", "C", "C", "C", "C", "C", "C", "C", "C", "C", "C", "C", "C", "C", "C", "C", "C", "C", "C", "C", "C", "C", "C", "C", "C", "C", "C", "C", "C", "C", "C", "C", "C", "C", "C", "C", "C", "C", "C", "C", "C", "Mo", "Ir", "Mo", "Ir", "Mo", "Ir", "Mo", "Ir", "Mo", "Mo", "Ir", "Ir", "Mo", "Mo", "Ir", "Ir", "Mo", "Mo", "Ir", "Ir", "Ir", "Ir", "Mo", "Mo", "Mo", "Mo", "Ir", "Ir", "Ir", "Ir", "Mo", "Mo"], "cartesian_positions_angstrom": [[-3.035, -7.691, -11.139], [-4.297, -2.355, -11.048], [-7.409, -10.394, -11.104], [-3.618, -5.067, -11.073], [-4.908, -9.711, -10.764], [-6.177, -4.337, -10.72], [-5.581, -7.012, -10.766], [-1.786, -1.683, -10.679], [-6.668, -8.814, -9.022], [-3.552, -0.71, -8.989], [-2.898, -3.453, -8.868], [-2.245, -6.103, -8.944], [-4.743, -5.404, -8.694], [-4.119, -8.039, -8.773], [-1.038, 0.052, -8.497], [-5.384, -2.707, -8.62], [-6.303, -8.851, -6.903], [-2.54, -4.457, -6.94], [-3.762, -1.745, -6.945], [-2.448, -0.922, -6.923], [-1.272, -5.3, -6.892], [-2.531, -8.05, -6.906], [-5.078, -4.44, -6.851], [-5.062, -0.906, -6.866], [-5.041, -8.08, -6.844], [-3.811, -5.27, -6.838], [-1.228, -1.798, -6.842], [-3.775, -8.938, -6.852], [-6.296, -9.816, -5.694], [-5.03, -10.689, -5.678], [-6.303, -6.242, -5.694], [-5.035, -7.117, -5.677], [-3.789, -6.237, -5.678], [-3.769, -2.662, -5.688], [-2.53, -7.104, -5.695], [-2.516, -3.544, -5.677], [-3.773, -9.821, -5.638], [-2.51, -10.68, -5.646], [-5.039, -3.522, -5.652], [-1.26, -2.681, -5.634], [-6.293, -8.9, -4.419], [-2.519, -8.013, -4.418], [-2.518, -0.892, -4.405], [-5.038, -8.01, -4.405], [-6.295, -5.339, -4.415], [-2.522, -4.451, -4.415], [-3.778, -8.902, -4.4], [-3.771, -1.775, -4.408], [-5.031, -4.45, -4.406], [-3.778, -5.341, -4.406], [-5.03, -0.894, -4.395], [-1.262, -1.78, -4.391], [0.0, 0.0, -3.147], [-1.259, -2.67, -3.147], [-2.518, -7.121, -3.147], [-3.777, -9.792, -3.147], [-2.518, 0.0, -3.147], [-3.777, -2.67, -3.147], [-5.036, -7.121, -3.147], [-6.294, -9.792, -3.147], [-5.036, -3.561, -3.147], [-6.294, -6.231, -3.147], [-2.518, -3.561, -3.147], [-3.777, -6.231, -3.147], [-6.294, -8.902, -1.888], [-5.036, -0.89, -1.888], [-1.259, -5.341, -1.888], [-2.518, -8.011, -1.888], [-3.777, -8.902, -1.888], [-2.518, -0.89, -1.888], [-3.777, -5.341, -1.888], [-5.036, -8.011, -1.888], [-3.777, -1.78, -1.888], [-5.036, -4.451, -1.888], [-1.259, -1.78, -1.888], [-2.518, -4.451, -1.888], [-5.036, -7.121, -0.629], [-6.294, -9.792, -0.629], [-5.036, -3.561, -0.629], [-6.294, -6.231, -0.629], [-2.518, -7.121, -0.629], [-3.777, -9.792, -0.629], [-2.518, -3.561, -0.629], [-3.777, -6.231, -0.629], [-2.518, 0.0, -0.629], [-3.777, -2.67, -0.629], [0.0, 0.0, -0.629], [-1.259, -2.67, -0.629], [-3.777, -5.341, 0.629], [-5.036, -8.011, 0.629], [-3.777, -1.78, 0.629], [-5.036, -4.451, 0.629], [-6.294, -5.341, 0.629], [-2.518, -8.011, 0.629], [-1.259, -1.78, 0.629], [-2.518, -4.451, 0.629], [-3.777, -8.902, 0.629], [-2.518, -0.89, 0.629], [-6.294, -8.902, 0.629], [-5.036, -0.89, 0.629], [-2.518, -3.561, 1.888], [-3.777, -6.231, 1.888], [-2.518, 0.0, 1.888], [-3.777, -2.67, 1.888], [-5.036, -3.561, 1.888], [-6.294, -6.231, 1.888], [0.0, 0.0, 1.888], [-1.259, -2.67, 1.888], [-2.518, -7.121, 1.888], [-3.777, -9.792, 1.888], [-5.036, -7.121, 1.888], [-6.294, -9.792, 1.888], [-1.259, -1.78, 3.147], [-2.518, -4.451, 3.147], [-3.777, -8.902, 3.147], [-2.518, -0.89, 3.147], [-3.777, -1.78, 3.147], [-5.036, -4.451, 3.147], [-6.294, -8.902, 3.147], [-5.036, -0.89, 3.147], [-1.259, -5.341, 3.147], [-2.518, -8.011, 3.147], [-3.777, -5.341, 3.147], [-5.036, -8.011, 3.147], [-6.291, -9.792, 4.391], [-3.777, -6.231, 4.404], [-2.524, -7.122, 4.407], [-2.522, -10.678, 4.395], [-5.034, -7.119, 4.414], [-3.776, -2.67, 4.399], [-2.518, -3.562, 4.406], [-6.297, -6.232, 4.415], [-5.035, -3.559, 4.417], [-3.781, -9.796, 4.408], [-5.034, -10.68, 4.407], [-1.262, -2.674, 4.418], [-6.296, -8.889, 5.636], [-2.516, -8.047, 5.651], [-5.044, -0.898, 5.642], [-3.783, -1.754, 5.64], [-5.039, -8.028, 5.677], [-5.023, -4.47, 5.688], [-3.765, -5.337, 5.678], [-1.251, -5.331, 5.693], [-3.786, -8.91, 5.69], [-2.519, -4.457, 5.678], [-2.525, -0.885, 5.68], [-1.26, -1.762, 5.698], [-3.782, -2.641, 6.848], [-6.332, -9.773, 6.841], [-3.745, -6.305, 6.839], [-2.517, -3.494, 6.85], [-7.528, -10.67, 6.856], [-2.477, -7.136, 6.865], [-5.024, -3.538, 6.907], [-6.28, -6.268, 6.893], [-5.107, -10.647, 6.924], [-3.783, -9.837, 6.937], [-5.017, -7.112, 6.942], [-1.251, -2.726, 6.915], [-2.215, -8.834, 8.609], [-4.023, -0.919, 8.501], [-3.486, -3.502, 8.774], [-2.856, -6.131, 8.706], [-5.361, -5.41, 8.917], [-4.701, -8.074, 8.893], [-1.52, -0.124, 8.995], [-0.934, -2.706, 9.042], [-5.808, -9.847, 10.689], [-2.012, -4.516, 10.77], [-1.423, -7.188, 10.734], [-2.686, -1.813, 10.788], [-3.98, -6.457, 11.071], [-0.18, -1.129, 11.11], [-3.294, -9.169, 11.059], [-4.556, -3.832, 11.147], [-1.896, -0.172, 12.904], [-5.672, -5.532, 12.948], [-5.073, -8.167, 12.886], [-1.31, -2.815, 12.931], [-6.943, -10.155, 13.21], [-3.165, -4.828, 13.248], [-2.559, -7.474, 13.25], [-3.828, -2.156, 13.279], [-0.533, -1.166, 15.007], [-4.318, -6.527, 15.033], [-3.712, -9.176, 15.032], [-4.969, -3.849, 15.074], [-3.05, -0.506, 15.354], [-1.805, -5.836, 15.397], [-6.242, -8.472, 15.338], [-2.463, -3.151, 15.381]]}}, {"contact_face": "(100)", "contact_strains_percent": [4.5, -3.2], "area_angstrom2": 53.8, "formula": "C156Ir24Mo24", "electron_barrier_eV": 4.23, "hole_barrier_eV": 1.07, "interface_energy_J_per_m2": 4.15, "k_mesh": [6, 4, 1], "largest_force_eV_per_angstrom": 0.208, "relaxation_settled": true, "thickest_mixed_layer_angstrom": 0.0, "contact_atoms": 48, "contact_atoms_over_3.6_angstrom_from_the_semiconductors": 32, "structure_from_the_learned_potential": {"lattice_angstrom": [[5.035, 0.0, 0.0], [0.0, 10.682, 0.0], [-1.59, 2.678, 29.993]], "species": ["Mo", "Ir", "Mo", "Ir", "Mo", "Ir", "Mo", "Ir", "Mo", "Ir", "Ir", "Mo", "Mo", "Ir", "Mo", "Ir", "C", "C", "C", "C", "C", "C", "C", "C", "C", "C", "C", "C", "C", "C", "C", "C", "C", "C", "C", "C", "C", "C", "C", "C", "C", "C", "C", "C", "C", "C", "C", "C", "C", "C", "C", "C", "C", "C", "C", "C", "C", "C", "C", "C", "C", "C", "C", "C", "C", "C", "C", "C", "C", "C", "C", "C", "C", "C", "C", "C", "C", "C", "C", "C", "C", "C", "C", "C", "C", "C", "C", "C", "C", "C", "C", "C", "C", "C", "C", "C", "C", "C", "C", "C", "C", "C", "C", "C", "C", "C", "C", "C", "C", "C", "C", "C", "C", "C", "C", "C", "C", "C", "C", "C", "C", "C", "C", "C", "C", "C", "C", "C", "C", "C", "C", "C", "C", "C", "C", "C", "C", "C", "C", "C", "C", "C", "C", "C", "C", "C", "C", "C", "C", "C", "C", "C", "C", "C", "C", "C", "C", "C", "C", "C", "C", "C", "C", "C", "C", "C", "C", "C", "C", "C", "C", "C", "Ir", "Mo", "Ir", "Mo", "Mo", "Ir", "Mo", "Ir", "Ir", "Mo", "Ir", "Mo", "Ir", "Ir", "Mo", "Mo", "Mo", "Mo", "Mo", "Mo", "Ir", "Ir", "Ir", "Ir", "Mo", "Mo", "Mo", "Mo", "Ir", "Ir", "Ir", "Ir"], "cartesian_positions_angstrom": [[1.627, 5.076, -12.343], [4.11, 9.065, -12.313], [1.669, 7.734, -12.302], [4.144, 1.063, -12.301], [1.679, 10.398, -12.287], [4.228, 6.391, -12.281], [1.637, 2.367, -12.258], [4.238, 3.739, -12.238], [5.027, 10.376, -10.247], [2.514, 3.701, -10.215], [2.532, 6.439, -10.18], [5.027, 7.727, -10.162], [5.035, 2.421, -10.101], [2.416, 1.083, -10.055], [4.988, 5.058, -9.86], [2.486, 9.082, -9.764], [3.785, 0.81, -8.192], [1.284, 0.82, -8.176], [2.528, 10.632, -8.143], [2.509, 7.117, -8.14], [2.511, 3.694, -8.137], [1.287, 7.988, -8.135], [0.02, 0.008, -8.144], [3.744, 7.98, -8.132], [5.03, 3.609, -8.13], [5.029, 7.152, -8.131], [3.795, 4.461, -8.099], [1.224, 4.457, -8.099], [3.769, 1.787, -6.979], [2.52, 2.671, -6.98], [1.274, 1.789, -6.972], [5.034, 2.638, -6.949], [0.002, 9.776, -6.922], [1.263, 8.908, -6.906], [3.781, 8.904, -6.908], [2.516, 6.228, -6.9], [3.779, 5.373, -6.902], [1.249, 5.374, -6.904], [5.035, 6.248, -6.897], [2.525, 9.76, -6.892], [3.774, 0.885, -5.684], [1.261, 0.895, -5.683], [2.516, 3.557, -5.68], [5.039, 3.554, -5.674], [0.006, 0.001, -5.668], [2.515, -0.0, -5.664], [3.779, 4.446, -5.663], [1.256, 4.45, -5.66], [3.776, 8.014, -5.652], [2.514, 7.122, -5.645], [1.257, 8.018, -5.651], [0.002, 7.129, -5.643], [3.777, 1.775, -4.418], [2.519, 2.671, -4.416], [1.257, 1.779, -4.417], [5.031, 2.671, -4.416], [3.78, 8.903, -4.401], [1.258, 8.906, -4.403], [5.036, 9.799, -4.403], [2.52, 6.23, -4.4], [3.782, 5.333, -4.402], [2.519, 9.794, -4.406], [1.256, 5.338, -4.4], [-0.001, 6.238, -4.399], [0.0, 7.121, -3.147], [3.777, 4.451, -3.147], [0.0, 0.0, -3.147], [3.777, 8.011, -3.147], [0.0, 3.561, -3.147], [3.777, 0.89, -3.147], [2.518, 7.121, -3.147], [1.259, 4.451, -3.147], [2.518, 0.0, -3.147], [1.259, 8.011, -3.147], [2.518, 3.561, -3.147], [1.259, 0.89, -3.147], [1.259, 8.902, -1.888], [0.0, 6.231, -1.888], [1.259, 1.78, -1.888], [0.0, 9.792, -1.888], [1.259, 5.341, -1.888], [0.0, 2.67, -1.888], [3.777, 8.902, -1.888], [2.518, 6.231, -1.888], [3.777, 1.78, -1.888], [2.518, 9.792, -1.888], [3.777, 5.341, -1.888], [2.518, 2.67, -1.888], [2.518, 0.0, -0.629], [1.259, 8.011, -0.629], [2.518, 3.561, -0.629], [1.259, 0.89, -0.629], [2.518, 7.121, -0.629], [1.259, 4.451, -0.629], [0.0, 0.0, -0.629], [3.777, 8.011, -0.629], [0.0, 3.561, -0.629], [3.777, 0.89, -0.629], [0.0, 7.121, -0.629], [3.777, 4.451, -0.629], [3.777, 1.78, 0.629], [2.518, 9.792, 0.629], [3.777, 5.341, 0.629], [2.518, 2.67, 0.629], [3.777, 8.902, 0.629], [2.518, 6.231, 0.629], [1.259, 1.78, 0.629], [0.0, 9.792, 0.629], [1.259, 5.341, 0.629], [0.0, 2.67, 0.629], [1.259, 8.902, 0.629], [0.0, 6.231, 0.629], [0.0, 3.561, 1.888], [3.777, 0.89, 1.888], [0.0, 7.121, 1.888], [3.777, 4.451, 1.888], [0.0, 0.0, 1.888], [3.777, 8.011, 1.888], [2.518, 3.561, 1.888], [1.259, 0.89, 1.888], [2.518, 7.121, 1.888], [1.259, 4.451, 1.888], [2.518, 0.0, 1.888], [1.259, 8.011, 1.888], [1.259, 5.341, 3.147], [0.0, 2.67, 3.147], [1.259, 8.902, 3.147], [0.0, 6.231, 3.147], [1.259, 1.78, 3.147], [0.0, 9.792, 3.147], [3.777, 5.341, 3.147], [2.518, 2.67, 3.147], [3.777, 8.902, 3.147], [2.518, 6.231, 3.147], [3.777, 1.78, 3.147], [2.518, 9.792, 3.147], [-0.003, 7.126, 4.399], [3.772, 8.007, 4.395], [1.259, 8.002, 4.398], [2.518, 7.118, 4.408], [1.256, 4.448, 4.401], [3.785, 4.446, 4.41], [5.04, 3.548, 4.41], [-0.005, 0.001, 4.42], [2.52, -0.003, 4.408], [2.52, 3.563, 4.426], [1.265, 0.894, 4.422], [3.769, 0.893, 4.421], [0.004, 6.248, 5.652], [1.256, 5.366, 5.644], [2.518, 9.764, 5.641], [3.792, 5.375, 5.641], [3.775, 8.898, 5.652], [2.522, 6.212, 5.653], [5.032, 9.772, 5.666], [1.259, 8.902, 5.659], [5.039, 2.64, 5.695], [3.762, 1.787, 5.703], [1.271, 1.784, 5.724], [2.519, 2.671, 5.724], [1.241, 4.463, 6.85], [3.809, 4.463, 6.837], [0.015, 7.14, 6.89], [5.021, 0.008, 6.879], [0.004, 3.608, 6.882], [3.758, 7.975, 6.879], [1.293, 7.974, 6.882], [2.524, 3.689, 6.886], [2.51, 10.629, 6.893], [2.527, 7.107, 6.89], [3.754, 0.824, 6.914], [1.255, 0.816, 6.936], [2.557, 9.086, 8.516], [0.044, 5.072, 8.606], [2.628, 1.095, 8.794], [5.034, 2.438, 8.859], [0.008, 7.732, 8.912], [2.507, 6.445, 8.935], [0.01, 10.391, 8.984], [2.521, 3.712, 8.964], [0.805, 3.75, 10.993], [3.401, 2.373, 11.0], [0.807, 6.4, 11.028], [3.365, 10.404, 11.027], [0.898, 1.068, 11.049], [0.926, 9.073, 11.051], [3.373, 7.737, 11.058], [3.409, 5.081, 11.096], [0.055, 2.408, 13.264], [0.045, 5.071, 13.3], [0.058, 7.742, 13.278], [0.052, 10.41, 13.235], [2.613, 1.07, 13.271], [2.572, 3.735, 13.242], [2.564, 6.406, 13.249], [2.589, 9.081, 13.286], [3.399, 2.402, 15.495], [3.38, 5.074, 15.453], [3.404, 7.734, 15.45], [3.406, 10.412, 15.483], [0.858, 1.064, 15.442], [0.854, 3.735, 15.472], [0.881, 6.408, 15.512], [0.866, 9.079, 15.492]]}, "structure_relaxed_in_r2scan": {"lattice_angstrom": [[5.035, 0.0, 0.0], [0.0, 10.682, 0.0], [-1.529, 2.656, 29.929]], "species": ["Mo", "Ir", "Mo", "Ir", "Mo", "Ir", "Mo", "Ir", "Mo", "Ir", "Ir", "Mo", "Mo", "Ir", "Mo", "Ir", "C", "C", "C", "C", "C", "C", "C", "C", "C", "C", "C", "C", "C", "C", "C", "C", "C", "C", "C", "C", "C", "C", "C", "C", "C", "C", "C", "C", "C", "C", "C", "C", "C", "C", "C", "C", "C", "C", "C", "C", "C", "C", "C", "C", "C", "C", "C", "C", "C", "C", "C", "C", "C", "C", "C", "C", "C", "C", "C", "C", "C", "C", "C", "C", "C", "C", "C", "C", "C", "C", "C", "C", "C", "C", "C", "C", "C", "C", "C", "C", "C", "C", "C", "C", "C", "C", "C", "C", "C", "C", "C", "C", "C", "C", "C", "C", "C", "C", "C", "C", "C", "C", "C", "C", "C", "C", "C", "C", "C", "C", "C", "C", "C", "C", "C", "C", "C", "C", "C", "C", "C", "C", "C", "C", "C", "C", "C", "C", "C", "C", "C", "C", "C", "C", "C", "C", "C", "C", "C", "C", "C", "C", "C", "C", "C", "C", "C", "C", "C", "C", "C", "C", "C", "C", "C", "C", "Ir", "Mo", "Ir", "Mo", "Mo", "Ir", "Mo", "Ir", "Ir", "Mo", "Ir", "Mo", "Ir", "Ir", "Mo", "Mo", "Mo", "Mo", "Mo", "Mo", "Ir", "Ir", "Ir", "Ir", "Mo", "Mo", "Mo", "Mo", "Ir", "Ir", "Ir", "Ir"], "cartesian_positions_angstrom": [[1.559, 5.156, -12.338], [4.103, 9.153, -12.276], [1.633, 7.83, -12.302], [4.137, 1.141, -12.312], [1.632, 10.479, -12.228], [4.19, 6.468, -12.27], [1.623, 2.455, -12.243], [4.188, 3.814, -12.225], [4.944, 10.469, -10.217], [2.442, 3.827, -10.193], [2.465, 6.504, -10.202], [4.969, 7.796, -10.162], [5.004, 2.495, -10.152], [2.349, 1.171, -10.052], [4.942, 5.167, -9.878], [2.405, 9.142, -9.806], [3.772, 0.815, -8.167], [1.285, 0.815, -8.15], [2.518, 10.626, -8.115], [2.51, 7.131, -8.142], [2.514, 3.667, -8.116], [1.298, 8.011, -8.143], [0.006, 0.011, -8.127], [3.745, 7.992, -8.127], [5.029, 3.602, -8.161], [5.028, 7.161, -8.15], [3.788, 4.445, -8.087], [1.238, 4.434, -8.101], [3.773, 1.786, -6.97], [2.52, 2.658, -6.969], [1.271, 1.785, -6.962], [5.037, 2.644, -6.944], [0.002, 9.772, -6.926], [1.259, 8.901, -6.909], [3.775, 8.905, -6.913], [2.515, 6.224, -6.923], [3.779, 5.377, -6.912], [1.254, 5.376, -6.923], [5.036, 6.25, -6.919], [2.518, 9.759, -6.89], [3.773, 0.887, -5.677], [1.256, 0.882, -5.676], [2.516, 3.56, -5.678], [5.032, 3.554, -5.672], [-0.005, -0.005, -5.669], [2.517, -0.002, -5.658], [3.776, 4.448, -5.664], [1.255, 4.445, -5.67], [3.776, 8.007, -5.655], [2.515, 7.12, -5.659], [1.255, 8.005, -5.654], [-0.003, 7.126, -5.65], [3.774, 1.781, -4.416], [2.515, 2.668, -4.412], [1.258, 1.777, -4.417], [5.035, 2.665, -4.408], [3.774, 8.904, -4.403], [1.256, 8.902, -4.403], [5.033, 9.793, -4.402], [2.516, 6.227, -4.404], [3.775, 5.337, -4.404], [2.515, 9.792, -4.398], [1.257, 5.337, -4.407], [-0.001, 6.226, -4.402], [0.0, 7.121, -3.147], [3.777, 4.451, -3.147], [0.0, 0.0, -3.147], [3.777, 8.011, -3.147], [0.0, 3.561, -3.147], [3.777, 0.89, -3.147], [2.518, 7.121, -3.147], [1.259, 4.451, -3.147], [2.518, 0.0, -3.147], [1.259, 8.011, -3.147], [2.518, 3.561, -3.147], [1.259, 0.89, -3.147], [1.259, 8.902, -1.888], [0.0, 6.231, -1.888], [1.259, 1.78, -1.888], [0.0, 9.792, -1.888], [1.259, 5.341, -1.888], [0.0, 2.67, -1.888], [3.777, 8.902, -1.888], [2.518, 6.231, -1.888], [3.777, 1.78, -1.888], [2.518, 9.792, -1.888], [3.777, 5.341, -1.888], [2.518, 2.67, -1.888], [2.518, 0.0, -0.629], [1.259, 8.011, -0.629], [2.518, 3.561, -0.629], [1.259, 0.89, -0.629], [2.518, 7.121, -0.629], [1.259, 4.451, -0.629], [0.0, 0.0, -0.629], [3.777, 8.011, -0.629], [0.0, 3.561, -0.629], [3.777, 0.89, -0.629], [0.0, 7.121, -0.629], [3.777, 4.451, -0.629], [3.777, 1.78, 0.629], [2.518, 9.792, 0.629], [3.777, 5.341, 0.629], [2.518, 2.67, 0.629], [3.777, 8.902, 0.629], [2.518, 6.231, 0.629], [1.259, 1.78, 0.629], [0.0, 9.792, 0.629], [1.259, 5.341, 0.629], [0.0, 2.67, 0.629], [1.259, 8.902, 0.629], [0.0, 6.231, 0.629], [0.0, 3.561, 1.888], [3.777, 0.89, 1.888], [0.0, 7.121, 1.888], [3.777, 4.451, 1.888], [0.0, 0.0, 1.888], [3.777, 8.011, 1.888], [2.518, 3.561, 1.888], [1.259, 0.89, 1.888], [2.518, 7.121, 1.888], [1.259, 4.451, 1.888], [2.518, 0.0, 1.888], [1.259, 8.011, 1.888], [1.259, 5.341, 3.147], [0.0, 2.67, 3.147], [1.259, 8.902, 3.147], [0.0, 6.231, 3.147], [1.259, 1.78, 3.147], [0.0, 9.792, 3.147], [3.777, 5.341, 3.147], [2.518, 2.67, 3.147], [3.777, 8.902, 3.147], [2.518, 6.231, 3.147], [3.777, 1.78, 3.147], [2.518, 9.792, 3.147], [-0.001, 7.132, 4.394], [3.775, 8.009, 4.397], [1.258, 8.009, 4.399], [2.518, 7.12, 4.403], [1.258, 4.45, 4.403], [3.782, 4.45, 4.409], [5.038, 3.555, 4.415], [0.002, -0.0, 4.41], [2.519, 0.001, 4.402], [2.52, 3.564, 4.415], [1.262, 0.888, 4.415], [3.778, 0.889, 4.412], [0.001, 6.251, 5.658], [1.255, 5.373, 5.655], [2.516, 9.756, 5.632], [3.783, 5.378, 5.666], [3.778, 8.901, 5.653], [2.519, 6.22, 5.663], [5.034, 9.774, 5.666], [1.258, 8.903, 5.66], [5.037, 2.642, 5.685], [3.766, 1.787, 5.701], [1.266, 1.785, 5.711], [2.517, 2.66, 5.704], [1.25, 4.44, 6.828], [3.798, 4.434, 6.841], [0.007, 7.159, 6.89], [5.029, 0.012, 6.869], [0.006, 3.6, 6.901], [3.735, 8.008, 6.887], [1.29, 7.987, 6.871], [2.524, 3.664, 6.86], [2.519, 10.627, 6.856], [2.525, 7.125, 6.884], [3.751, 0.817, 6.888], [1.264, 0.813, 6.908], [2.642, 9.129, 8.549], [0.099, 5.141, 8.619], [2.697, 1.158, 8.794], [5.07, 2.486, 8.895], [0.074, 7.775, 8.905], [2.575, 6.486, 8.942], [0.102, 10.451, 8.958], [2.595, 3.808, 8.942], [0.852, 3.796, 10.972], [3.418, 2.434, 10.995], [0.844, 6.452, 11.011], [3.41, 10.46, 10.961], [0.904, 1.119, 11.049], [0.936, 9.133, 11.022], [3.406, 7.809, 11.039], [3.48, 5.131, 11.085], [0.075, 2.464, 13.254], [0.065, 5.121, 13.281], [0.084, 7.788, 13.253], [0.068, 10.467, 13.243], [2.641, 1.118, 13.22], [2.598, 3.795, 13.215], [2.602, 6.466, 13.208], [2.633, 9.132, 13.234], [3.447, 2.447, 15.421], [3.43, 5.14, 15.41], [3.438, 7.802, 15.398], [3.435, 10.466, 15.43], [0.891, 1.121, 15.428], [0.869, 3.794, 15.449], [0.902, 6.466, 15.465], [0.909, 9.134, 15.464]]}}, {"contact_face": "(101)", "contact_strains_percent": [1.9, -2.6], "area_angstrom2": 53.8, "formula": "C157Ir24Mo30", "electron_barrier_eV": 4.34, "hole_barrier_eV": 0.95, "interface_energy_J_per_m2": 4.54, "k_mesh": [4, 4, 1], "largest_force_eV_per_angstrom": 0.263, "relaxation_settled": true, "thickest_mixed_layer_angstrom": 0.0, "contact_atoms": 54, "contact_atoms_over_3.6_angstrom_from_the_semiconductors": 36, "structure_from_the_learned_potential": {"lattice_angstrom": [[0.0, 7.121, 0.0], [-7.553, -3.561, 0.0], [-3.022, 0.072, 32.027]], "species": ["Mo", "Mo", "Mo", "Ir", "Ir", "Ir", "Ir", "Ir", "Ir", "Mo", "Mo", "Mo", "Mo", "Mo", "Mo", "C", "C", "C", "C", "C", "C", "C", "C", "C", "C", "C", "C", "C", "C", "C", "C", "C", "C", "C", "C", "C", "C", "C", "C", "C", "C", "C", "C", "C", "C", "C", "C", "C", "C", "C", "C", "C", "C", "C", "C", "C", "C", "C", "C", "C", "C", "C", "C", "C", "C", "C", "C", "C", "C", "C", "C", "C", "C", "C", "C", "C", "C", "C", "C", "C", "C", "C", "C", "C", "C", "C", "C", "C", "C", "C", "C", "C", "C", "C", "C", "C", "C", "C", "C", "C", "C", "C", "C", "C", "C", "C", "C", "C", "C", "C", "C", "C", "C", "C", "C", "C", "C", "C", "C", "C", "C", "C", "C", "C", "C", "C", "C", "C", "C", "C", "C", "C", "C", "C", "C", "C", "C", "C", "C", "C", "C", "C", "C", "C", "C", "C", "C", "C", "C", "C", "C", "C", "C", "C", "C", "C", "C", "C", "C", "C", "C", "C", "C", "C", "C", "C", "C", "C", "C", "C", "C", "C", "Mo", "Mo", "Mo", "Mo", "Mo", "Mo", "Ir", "Ir", "Ir", "Ir", "Ir", "Ir", "Mo", "Mo", "Mo", "Mo", "Mo", "Mo", "Ir", "Ir", "Ir", "Ir", "Ir", "Ir", "Mo", "Mo", "Mo", "Mo", "Mo", "Mo", "Ir", "Ir", "Ir", "Ir", "Ir", "Ir", "Mo", "Mo", "Mo"], "cartesian_positions_angstrom": [[-3.888, 1.284, -13.127], [-6.378, 0.086, -13.07], [-1.351, 2.48, -13.072], [-6.881, -2.34, -11.937], [-4.329, -1.162, -11.935], [-1.863, 0.041, -11.865], [-0.75, 4.662, -11.476], [-3.275, 3.318, -11.443], [-5.774, 2.258, -11.4], [-3.749, 0.857, -10.173], [-6.289, -0.089, -10.113], [-1.325, 2.366, -10.0], [-0.162, 6.768, -9.984], [-5.179, 4.447, -9.953], [-2.53, 5.338, -9.791], [-0.028, 3.592, -8.212], [-2.518, -0.017, -8.208], [-1.254, 0.875, -8.202], [-5.06, 0.042, -8.188], [-2.47, 3.585, -8.189], [-6.318, 0.844, -8.164], [-3.761, 4.423, -8.153], [-1.278, 4.478, -8.147], [-3.778, 0.847, -8.127], [-6.281, -2.726, -8.105], [-5.02, 3.589, -8.089], [-7.552, -3.531, -8.037], [-5.027, -0.912, -6.954], [-6.307, 1.787, -6.959], [-2.513, 2.655, -6.954], [-0.006, 2.661, -6.952], [-5.026, 2.629, -6.944], [-6.292, -1.751, -6.934], [-3.767, 1.774, -6.936], [-1.258, 1.79, -6.945], [-3.771, -1.781, -6.918], [-2.521, -0.904, -6.916], [-1.262, 5.353, -6.894], [-0.01, 6.213, -6.884], [-5.035, -0.003, -5.68], [-2.512, 3.554, -5.67], [-6.299, 0.876, -5.679], [-7.558, -0.011, -5.678], [-3.778, 4.432, -5.665], [-3.773, 0.883, -5.663], [-6.297, -2.666, -5.659], [-1.256, 0.889, -5.672], [-1.258, 4.441, -5.659], [-5.045, 3.553, -5.674], [-2.513, 0.007, -5.666], [-7.549, 3.558, -5.646], [-5.026, -0.89, -4.408], [-6.286, -1.776, -4.407], [-1.266, 1.776, -4.409], [-3.772, -1.787, -4.409], [-6.297, 1.775, -4.414], [-3.782, 1.782, -4.409], [-1.259, 5.339, -4.407], [-0.002, 2.662, -4.409], [-2.52, 2.668, -4.409], [-5.044, 2.673, -4.408], [-2.518, -0.89, -4.408], [0.002, 6.233, -4.395], [0.0, 0.0, -3.147], [-1.259, 4.451, -3.147], [0.0, 3.561, -3.147], [-1.259, 0.89, -3.147], [-5.036, 3.561, -3.147], [-6.294, 0.89, -3.147], [-5.036, 0.0, -3.147], [-6.294, -2.67, -3.147], [-2.518, 3.561, -3.147], [-3.777, 0.89, -3.147], [-2.518, 0.0, -3.147], [-3.777, 4.451, -3.147], [-6.294, -1.78, -1.888], [0.0, 6.231, -1.888], [-6.294, 1.78, -1.888], [0.0, 2.67, -1.888], [-3.777, -1.78, -1.888], [-5.036, 2.67, -1.888], [-3.777, 1.78, -1.888], [-5.036, -0.89, -1.888], [-1.259, 5.341, -1.888], [-2.518, 2.67, -1.888], [-1.259, 1.78, -1.888], [-2.518, -0.89, -1.888], [-5.036, 0.0, -0.629], [-6.294, -2.67, -0.629], [-5.036, 3.561, -0.629], [-6.294, 0.89, -0.629], [-2.518, 0.0, -0.629], [-3.777, 4.451, -0.629], [-2.518, 3.561, -0.629], [-3.777, 0.89, -0.629], [0.0, 0.0, -0.629], [-1.259, 4.451, -0.629], [0.0, 3.561, -0.629], [-1.259, 0.89, -0.629], [-3.777, 1.78, 0.629], [-5.036, -0.89, 0.629], [-3.777, -1.78, 0.629], [-5.036, 2.67, 0.629], [-1.259, 1.78, 0.629], [-2.518, -0.89, 0.629], [-1.259, 5.341, 0.629], [-2.518, 2.67, 0.629], [-6.294, -1.78, 0.629], [-7.553, 2.67, 0.629], [-6.294, 1.78, 0.629], [-7.553, -0.89, 0.629], [-2.518, 3.561, 1.888], [-3.777, 0.89, 1.888], [-2.518, 0.0, 1.888], [-3.777, 4.451, 1.888], [0.0, 3.561, 1.888], [-1.259, 0.89, 1.888], [0.0, 0.0, 1.888], [-1.259, 4.451, 1.888], [-5.036, 0.0, 1.888], [-6.294, -2.67, 1.888], [-5.036, 3.561, 1.888], [-6.294, 0.89, 1.888], [-1.259, 5.341, 3.147], [-2.518, 2.67, 3.147], [-1.259, 1.78, 3.147], [-2.518, -0.89, 3.147], [-6.294, 1.78, 3.147], [-7.553, -0.89, 3.147], [-6.294, -1.78, 3.147], [-7.553, 2.67, 3.147], [-3.777, 1.78, 3.147], [-5.036, -0.89, 3.147], [-3.777, -1.78, 3.147], [-5.036, 2.67, 3.147], [-3.783, 0.897, 4.394], [-6.292, 0.892, 4.407], [-5.034, 0.0, 4.407], [-1.26, 4.455, 4.411], [-0.015, 0.01, 4.398], [-6.295, -2.675, 4.403], [-1.28, 0.886, 4.404], [-0.0, 3.566, 4.41], [-2.509, 3.566, 4.401], [-2.532, -0.002, 4.41], [-5.032, 3.572, 4.411], [-3.766, 4.448, 4.418], [-3.778, 1.8, 5.634], [-1.265, 1.792, 5.656], [0.001, 2.648, 5.661], [-1.262, 5.347, 5.666], [-6.287, -1.772, 5.669], [-2.522, 2.673, 5.657], [-0.018, 6.232, 5.669], [-6.309, 1.817, 5.678], [-5.03, -0.917, 5.684], [-2.519, -0.908, 5.692], [-3.769, 5.338, 5.697], [-5.028, 2.663, 5.69], [-3.78, 0.867, 6.803], [-6.308, 0.84, 6.816], [-0.001, 0.052, 6.839], [-5.055, 0.066, 6.847], [-7.539, -0.011, 6.877], [-6.281, -2.726, 6.879], [-5.022, 3.598, 6.907], [-2.543, 0.034, 6.928], [-2.502, 3.543, 6.918], [-1.262, 0.897, 6.927], [-1.227, 4.427, 6.941], [-3.762, 4.426, 6.985], [-1.212, 5.245, 8.188], [-1.328, 2.528, 8.576], [-6.216, 0.029, 8.718], [-3.867, 1.473, 8.75], [-5.257, 4.6, 8.821], [-2.99, -1.148, 8.87], [-0.36, -0.068, 8.878], [-0.811, 4.738, 10.174], [-5.846, 2.318, 10.182], [-3.241, 3.482, 10.266], [-2.172, 1.001, 10.671], [-7.231, -1.364, 10.748], [-4.708, -0.155, 10.81], [-5.188, 4.494, 11.862], [-2.661, 5.668, 11.886], [-0.146, 6.851, 11.902], [-4.161, 2.023, 12.374], [-6.707, 0.83, 12.376], [-1.636, 3.22, 12.39], [-2.097, 0.774, 13.494], [-4.616, -0.411, 13.537], [-7.13, -1.604, 13.524], [-1.076, 5.415, 14.028], [-3.595, 4.228, 14.017], [-6.105, 3.036, 14.006], [-1.524, 2.959, 15.15], [-4.036, 1.771, 15.151], [-6.556, 0.586, 15.154], [-3.014, -0.676, 15.674], [-5.526, -1.867, 15.684], [-0.494, 0.503, 15.675], [-0.948, 5.174, 16.814], [-3.458, 3.989, 16.813], [-5.972, 2.797, 16.804], [-7.474, -0.874, 17.312], [-2.44, 1.507, 17.311], [-4.953, 0.317, 17.341], [-0.378, 0.258, 18.419], [-2.877, -0.923, 18.426], [-5.411, -2.126, 18.438]]}, "structure_relaxed_in_r2scan": {"lattice_angstrom": [[0.0, 7.121, 0.0], [-7.553, -3.561, 0.0], [-2.913, 0.294, 31.933]], "species": ["Mo", "Mo", "Mo", "Ir", "Ir", "Ir", "Ir", "Ir", "Ir", "Mo", "Mo", "Mo", "Mo", "Mo", "Mo", "C", "C", "C", "C", "C", "C", "C", "C", "C", "C", "C", "C", "C", "C", "C", "C", "C", "C", "C", "C", "C", "C", "C", "C", "C", "C", "C", "C", "C", "C", "C", "C", "C", "C", "C", "C", "C", "C", "C", "C", "C", "C", "C", "C", "C", "C", "C", "C", "C", "C", "C", "C", "C", "C", "C", "C", "C", "C", "C", "C", "C", "C", "C", "C", "C", "C", "C", "C", "C", "C", "C", "C", "C", "C", "C", "C", "C", "C", "C", "C", "C", "C", "C", "C", "C", "C", "C", "C", "C", "C", "C", "C", "C", "C", "C", "C", "C", "C", "C", "C", "C", "C", "C", "C", "C", "C", "C", "C", "C", "C", "C", "C", "C", "C", "C", "C", "C", "C", "C", "C", "C", "C", "C", "C", "C", "C", "C", "C", "C", "C", "C", "C", "C", "C", "C", "C", "C", "C", "C", "C", "C", "C", "C", "C", "C", "C", "C", "C", "C", "C", "C", "C", "C", "C", "C", "C", "C", "Mo", "Mo", "Mo", "Mo", "Mo", "Mo", "Ir", "Ir", "Ir", "Ir", "Ir", "Ir", "Mo", "Mo", "Mo", "Mo", "Mo", "Mo", "Ir", "Ir", "Ir", "Ir", "Ir", "Ir", "Mo", "Mo", "Mo", "Mo", "Mo", "Mo", "Ir", "Ir", "Ir", "Ir", "Ir", "Ir", "Mo", "Mo", "Mo"], "cartesian_positions_angstrom": [[-3.893, 1.193, -13.096], [-6.389, -0.009, -13.014], [-1.354, 2.364, -13.042], [-6.869, -2.402, -11.869], [-4.318, -1.205, -11.884], [-1.845, -0.024, -11.803], [-0.777, 4.616, -11.505], [-3.271, 3.324, -11.465], [-5.773, 2.213, -11.432], [-3.751, 0.912, -10.176], [-6.287, -0.166, -10.123], [-1.283, 2.264, -10.078], [-0.127, 6.629, -9.942], [-5.186, 4.365, -9.97], [-2.539, 5.315, -9.801], [-0.028, 3.58, -8.185], [-2.523, -0.015, -8.198], [-1.263, 0.863, -8.205], [-5.066, 0.052, -8.174], [-2.465, 3.601, -8.162], [-6.328, 0.842, -8.151], [-3.749, 4.421, -8.136], [-1.261, 4.464, -8.113], [-3.783, 0.838, -8.119], [-6.286, -2.734, -8.093], [-5.014, 3.59, -8.081], [-7.546, -3.528, -8.026], [-5.033, -0.907, -6.958], [-6.31, 1.796, -6.951], [-2.503, 2.646, -6.952], [-0.006, 2.655, -6.95], [-5.028, 2.638, -6.94], [-6.291, -1.762, -6.938], [-3.764, 1.784, -6.945], [-1.252, 1.775, -6.941], [-3.77, -1.775, -6.93], [-2.522, -0.898, -6.919], [-1.264, 5.354, -6.896], [-0.013, 6.222, -6.877], [-5.037, 0.001, -5.681], [-2.517, 3.559, -5.675], [-6.295, 0.888, -5.678], [-7.554, -0.002, -5.676], [-3.779, 4.445, -5.669], [-3.778, 0.889, -5.668], [-6.291, -2.671, -5.658], [-1.259, 0.887, -5.664], [-1.261, 4.446, -5.656], [-5.033, 3.551, -5.664], [-2.522, 0.007, -5.667], [-7.551, 3.561, -5.636], [-5.031, -0.892, -4.411], [-6.29, -1.777, -4.407], [-1.258, 1.782, -4.407], [-3.774, -1.786, -4.41], [-6.296, 1.782, -4.408], [-3.774, 1.781, -4.409], [-1.268, 5.337, -4.401], [0.002, 2.67, -4.411], [-2.516, 2.67, -4.411], [-5.034, 2.666, -4.405], [-2.522, -0.889, -4.406], [-0.007, 6.227, -4.392], [0.0, 0.0, -3.147], [-1.259, 4.451, -3.147], [0.0, 3.561, -3.147], [-1.259, 0.89, -3.147], [-5.036, 3.561, -3.147], [-6.294, 0.89, -3.147], [-5.036, 0.0, -3.147], [-6.294, -2.67, -3.147], [-2.518, 3.561, -3.147], [-3.777, 0.89, -3.147], [-2.518, 0.0, -3.147], [-3.777, 4.451, -3.147], [-6.294, -1.78, -1.888], [0.0, 6.231, -1.888], [-6.294, 1.78, -1.888], [0.0, 2.67, -1.888], [-3.777, -1.78, -1.888], [-5.036, 2.67, -1.888], [-3.777, 1.78, -1.888], [-5.036, -0.89, -1.888], [-1.259, 5.341, -1.888], [-2.518, 2.67, -1.888], [-1.259, 1.78, -1.888], [-2.518, -0.89, -1.888], [-5.036, 0.0, -0.629], [-6.294, -2.67, -0.629], [-5.036, 3.561, -0.629], [-6.294, 0.89, -0.629], [-2.518, 0.0, -0.629], [-3.777, 4.451, -0.629], [-2.518, 3.561, -0.629], [-3.777, 0.89, -0.629], [0.0, 0.0, -0.629], [-1.259, 4.451, -0.629], [0.0, 3.561, -0.629], [-1.259, 0.89, -0.629], [-3.777, 1.78, 0.629], [-5.036, -0.89, 0.629], [-3.777, -1.78, 0.629], [-5.036, 2.67, 0.629], [-1.259, 1.78, 0.629], [-2.518, -0.89, 0.629], [-1.259, 5.341, 0.629], [-2.518, 2.67, 0.629], [-6.294, -1.78, 0.629], [-7.553, 2.67, 0.629], [-6.294, 1.78, 0.629], [-7.553, -0.89, 0.629], [-2.518, 3.561, 1.888], [-3.777, 0.89, 1.888], [-2.518, 0.0, 1.888], [-3.777, 4.451, 1.888], [0.0, 3.561, 1.888], [-1.259, 0.89, 1.888], [0.0, 0.0, 1.888], [-1.259, 4.451, 1.888], [-5.036, 0.0, 1.888], [-6.294, -2.67, 1.888], [-5.036, 3.561, 1.888], [-6.294, 0.89, 1.888], [-1.259, 5.341, 3.147], [-2.518, 2.67, 3.147], [-1.259, 1.78, 3.147], [-2.518, -0.89, 3.147], [-6.294, 1.78, 3.147], [-7.553, -0.89, 3.147], [-6.294, -1.78, 3.147], [-7.553, 2.67, 3.147], [-3.777, 1.78, 3.147], [-5.036, -0.89, 3.147], [-3.777, -1.78, 3.147], [-5.036, 2.67, 3.147], [-3.773, 0.895, 4.392], [-6.295, 0.891, 4.405], [-5.032, -0.0, 4.405], [-1.264, 4.45, 4.407], [-0.006, 0.005, 4.398], [-6.295, -2.673, 4.417], [-1.264, 0.891, 4.408], [-0.0, 3.562, 4.403], [-2.519, 3.565, 4.397], [-2.518, 0.001, 4.408], [-5.036, 3.568, 4.417], [-3.775, 4.453, 4.415], [-3.775, 1.807, 5.63], [-1.263, 1.795, 5.661], [-0.005, 2.654, 5.668], [-1.27, 5.351, 5.657], [-6.296, -1.773, 5.693], [-2.514, 2.684, 5.655], [-0.016, 6.22, 5.666], [-6.301, 1.807, 5.678], [-5.029, -0.924, 5.683], [-2.527, -0.896, 5.688], [-3.767, 5.34, 5.698], [-5.031, 2.666, 5.688], [-3.796, 0.876, 6.782], [-6.298, 0.837, 6.814], [-0.012, 0.039, 6.824], [-5.043, 0.06, 6.822], [-7.539, -0.005, 6.87], [-6.293, -2.74, 6.91], [-5.015, 3.596, 6.917], [-2.552, 0.052, 6.918], [-2.512, 3.55, 6.911], [-1.281, 0.902, 6.931], [-1.223, 4.44, 6.93], [-3.758, 4.436, 6.958], [-1.199, 5.263, 8.195], [-1.308, 2.617, 8.572], [-6.152, 0.141, 8.738], [-3.789, 1.594, 8.695], [-5.186, 4.664, 8.868], [-2.874, -1.081, 8.914], [-0.208, 0.121, 8.886], [-0.7, 4.837, 10.165], [-5.725, 2.372, 10.203], [-3.138, 3.552, 10.273], [-2.09, 1.082, 10.611], [-7.146, -1.319, 10.701], [-4.628, -0.094, 10.741], [-5.076, 4.606, 11.82], [-2.552, 5.78, 11.849], [-0.039, 6.954, 11.842], [-4.087, 2.107, 12.346], [-6.605, 0.918, 12.358], [-1.528, 3.314, 12.351], [-1.998, 0.89, 13.456], [-4.515, -0.304, 13.494], [-7.032, -1.488, 13.475], [-0.967, 5.523, 13.969], [-3.482, 4.326, 13.963], [-6.002, 3.142, 13.96], [-1.405, 3.092, 15.098], [-3.915, 1.895, 15.1], [-6.431, 0.712, 15.1], [-2.929, -0.564, 15.616], [-5.432, -1.76, 15.627], [-0.405, 0.622, 15.612], [-0.835, 5.31, 16.757], [-3.355, 4.131, 16.755], [-5.865, 2.93, 16.747], [-7.366, -0.74, 17.253], [-2.326, 1.64, 17.249], [-4.838, 0.442, 17.27], [-0.244, 0.41, 18.346], [-2.744, -0.767, 18.349], [-5.29, -1.968, 18.353]]}}], "notes_on_the_results": {"notes": ["the relaxation of cell 1 stopped before it had settled, so those values aren't a fully relaxed interface's", "the search could add or remove atoms at the chemical potentials given, as if from a reservoir, and the interface energy includes what that gained; had the two crystals been their only source, with pure elements left over, the same cells would give 4.38 J/m², or less if those elements reacted in turn"]}, "run_times": ["structure search with the learned potential PET-MAD, 7 runs (192 to 220 atoms): 970 to 1,583 s each on 16 vCPUs (AMD EPYC, Intel Xeon).", "r²SCAN relaxation in our DFT code, 3 runs (192 to 211 atoms): 530 to 1,306 s each on 16 vCPUs (AMD EPYC, Intel Xeon).", "r²SCAN single point in our DFT code (192 atoms): 914 s on 16 vCPUs (Intel Xeon).", "r²SCAN single point in our DFT code, 2 runs (204 to 211 atoms): 172 to 183 s each on 16 vCPUs (AMD EPYC)."]}